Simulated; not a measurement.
{"what": "Modifying a surface, as before an etch: added HF, on AlN(10-10), with one F on each top Al and one H on each top N", "coverage": "6 HF molecules in the cell, which is 6.5 per nm², or 1 for each (1×1) cell of the unreconstructed face", "series": "The coverage changes, through 1, 2, 4, 6 and 8 in the cell.", "method": "Plane-wave PAW DFT in our DFT code, with a smooth cutoff centred on 570 eV, a Γ-centred 2×2 mesh, a dipole correction, and Gaussian smearing of 0.02 eV, extrapolated to zero. Slabs and gases were relaxed in r²SCAN+rVV10. RPBE, rev-vdW-DF2 and HSE06 are single points on the r²SCAN+rVV10 structures and lattice, and of those only rev-vdW-DF2 has dispersion. The cell keeps the untreated lattice, so a modified layer can be strained. Energies have no zero-point, thermal or spin–orbit terms, and none is a barrier. Each slab's energy had a search for lower electronic states, spin-polarised ones included (a lighter one in HSE06). Each gas is the lowest of a few shapes, in each functional's own lowest spin, which needn't be the measured ground state.", "starting_surface": "Al₄₈F₁₂H₁₂N₄₈, over 92.6 Å². The slab was cut from the bulk crystal, with 4 bilayers and the same ending on its back. That and the lowest 2 bilayers are held. The best arrangements from annealing with the learned potential PET-MAD-S were at most 0.01 eV lower in DFT.", "search": "Basin hopping with short anneals, on the learned potentials PET-MAD-XS and PET-MAD-S (1.6), which have no spin, tried 17,412 structures, with the added atoms on the surface, in its bonds and beneath it. From the lowest, 200 more were tried on another learned potential. The lowest structures on like materials and at a neighbouring coverage (after a further search) were also tried here, first on a learned potential. The structure shown was missed by this coverage's own search, and found by a further search from a neighbouring coverage's lowest. The surface's own atoms could move, but none was added or lost. A structure didn't count if a molecule had come off (but for a hydride that hydrogen bonds hold), if two like added atoms had bonded, if one lay among the held atoms, or if it stood over 6 Å above the starting top. DFT calculated 24 of them and relaxed 21, with PET-MAD-S choosing the optimiser's steps. The lowest in this cell needn't be the real surface's form, nor one that it can reach.", "known_errors": "This surface's values haven't been checked against measurements. On elemental metals, r²SCAN+rVV10 overbound 14 measured adatoms by a mean 12% of their bonds (0.41 eV), and RPBE erred by 5%. Against nine measured enthalpies of reactions among main-group gases, the bare electronic energies were off by a mean 2% (0.16 eV) in r²SCAN+rVV10, 8% in RPBE, 5% in rev-vdW-DF2 and 2% in HSE06. Against four of tungsten's fluorides, which also lack spin–orbit coupling, r²SCAN+rVV10 overbound by a mean 7% (0.9 eV). Removal energies haven't been checked against measurements, and aren't etch rates. They can jump by several eV between coverages, with how well the hole heals. Of about 1,600 whose remaining atoms another calculation also reached, a fifth were over 10% lower with the rest in its lowest known form. RPBE's removal energies can be far below the others'. In one test each on Si, TiN and HfO₂, relaxing the slabs in RPBE at its own volume raised them by 1, 5 and 19% (up to 0.65 eV), which closed under a fifth of that difference. A second search, twice as hard and from another seed, ended over 0.05 eV a cell above or below the first in 3 of 78 plain overlayers, and in 33 of 76 rebuilt layers. Those 33 differed by a median 3% of the mean reaction energy (0.04 eV), and four by over 10%. On the same structures and one k-point, VASP differed from our DFT code by a mean 0.7% in both 173 reaction energies (0.01 eV) and 100 removal energies (0.03 eV). Lower structures can still have been missed. A rebuilt layer's shift of levels depends on the structure that its search ended in, which all the methods share. In 76 such layers a second search moved it by a mean 22% (0.24 eV) in r²SCAN+rVV10, and by up to 2 eV, with a change of sign. It moved 78 plain overlayers' shifts by a mean 4%, and seven of those by 0.05 to 0.5 eV.", "lowest_structure_in_r²SCAN+rVV10": "Back bonds broken in the cell: 8 (4 of them to the starting surface's bridging OH, NHₓ or F). Added atoms that lie beneath a neighbour, other than H on N, O or a halogen: 1. Atoms other than H, N, O, S and halogens that lie over 1.2 Å from the starting places that they best match: 2 Al (up to 3.0 Å; 2 lifted by over 1.5 Å, and at most 2.6). Still whole: 0 of the 6 HF. Formed, and still on the surface: 2 NH₃ (2 bonded to an atom of the surface).", "reaction_energies_eV (negative is downhill)": [{"reaction": "HF(g) → HF(surface, split or whole)", "mean_from_the_starting_surface": {"r²SCAN+rVV10": -1.32, "RPBE": -0.94, "rev-vdW-DF2": -1.18, "HSE06": -1.11}, "methods_on_its_sign": "they agree", "mean_from_4_to_6_in_the_cell": {"r²SCAN+rVV10": -1.35, "RPBE": -1.18, "rev-vdW-DF2": -1.23, "HSE06": -1.23}}], "taking_off_an_atom": {"about": "The energy to take one atom of the surface into the gas, alone or with ligands from within 5 Å. PET-MAD-S ranked up to 12 unlike atoms that have enough within that reach, mostly with only their own and the nearest others, and DFT relaxed what the easiest of those left behind. That had no further search, so each value is an upper bound on its reaction's energy in this cell. A lone atom was taken from a modified site. Bonds and moves are net changes, since a like atom can drop into the hole. Only these products were tried.", "from_this_surface": [{"leaves_as": "AlF₃(g)", "its_unpaired_electrons_in_r²SCAN+rVV10": 0, "energy_eV": {"r²SCAN+rVV10": 2.83, "RPBE": 1.76, "rev-vdW-DF2": 2.46, "HSE06": 2.32}, "methods_on_the_sign": "they agree", "bonds_cut": {"Al–N": 1, "Al–F": 1}, "net_bonds_gained_by_the_rest": {"Al–N": 1}, "its_ligands": "It had 3 of its 3 ligands already.", "atoms_tried": 4, "largest_move_of_the_rest_Å": 3.27}, {"leaves_as": "NH₃(g)", "its_unpaired_electrons_in_r²SCAN+rVV10": 0, "energy_eV": {"r²SCAN+rVV10": 1.62, "RPBE": 0.91, "rev-vdW-DF2": 1.46, "HSE06": 1.33}, "methods_on_the_sign": "they agree", "bonds_cut": {"Al–N": 1}, "its_ligands": "It had 3 of its 3 ligands already.", "atoms_tried": 3, "largest_move_of_the_rest_Å": 0.6}]}, "the_modified_layer": {"about": "All in r²SCAN+rVV10, as means over each group. For the surface's own atoms, two numbers are the values before and after the modification. Bonds are judged by distance. A back bond joins two of the starting surface's atoms, other than H and terminal groups, and counts as broken once it's 25% longer or another atom has gone into it. ICOHP (more negative for a stronger covalent bond, and not a bond energy) and the bond order ICOBI come from our DFT code's own, still provisional projection, and compare only between bonds of the same elements. Bader's charges are left out where their basins are in doubt. Löwdin's depend on the projection, and show only trends. The starting surface already has atoms like the added ones, so which count as added, here and in the structure, goes only by matching their places, and differs from the net change. That also counts any contact that has only slipped across our limit for a bond, with hardly a move.", "added_atoms": [{"atoms": "3 F, bonded to 1 Al", "height_over_those_Å": 0.82, "Bader_charge_e": -0.88, "Löwdin_charge_e": -0.56, "F–Al": {"length_Å": 1.669, "ICOHP_eV": -7.23, "ICOBI": 0.59}}, {"atoms": "2 F, bonded to 2 Al", "height_over_those_Å": 0.51, "Bader_charge_e": -0.93, "Löwdin_charge_e": -0.44, "F–Al": {"length_Å": 1.778, "ICOHP_eV": -5.37, "ICOBI": 0.39}}, {"atoms": "1 F, bonded to 1 Al, with at least one of those over 0.6 Å above it", "height_over_those_Å": -1.24, "Bader_charge_e": -0.9, "Löwdin_charge_e": -0.52, "F–Al": {"length_Å": 1.721, "ICOHP_eV": -6.13, "ICOBI": 0.47}}, {"atoms": "6 H, bonded to 1 N", "height_over_those_Å": 0.43, "Bader_charge_e": 0.42, "Löwdin_charge_e": 0.34, "H–N": {"length_Å": 1.022, "ICOHP_eV": -8.82, "ICOBI": 0.84}}], "net_change_in_the_count_of_F_atoms, by_their_bonds_to_atoms_other_than_H": {"F with 1": 2, "F with 2": 4}, "lowest_and_highest_added_atom_over_the_starting_top_Å": [-2.06, 2.59], "mean_distance_to_the_nearest_like_added_atom_Å": {"H": 2.54, "F": 2.98}, "the_surface's_atoms": [{"atoms": "4 Al, bonded to 1 F of the added atoms", "rise_Å": 0.0, "Bader_charge_e": [2.51, 2.54], "change_of_Löwdin_charge_e": 0.08, "back_bonds_an_atom": {"before": 4.0, "kept": 3.0, "broken": 1.0}, "kept_back_bonds": {"to": "N", "length_Å": [1.882, 1.869], "ICOHP_eV": [-5.63, -5.84], "ICOBI": [0.607, 0.626]}}, {"atoms": "2 lifted Al, bonded to 2 F of the added atoms", "rise_Å": 2.57, "Bader_charge_e": [2.53, 2.61], "change_of_Löwdin_charge_e": 0.26, "back_bonds_an_atom": {"before": 3.0, "kept": 1.0, "broken": 2.0}, "kept_back_bonds": {"to": "N", "length_Å": [1.893, 1.997], "ICOHP_eV": [-5.48, -4.23], "ICOBI": [0.567, 0.433]}}, {"atoms": "2 N, bonded to 1 H of the added atoms", "rise_Å": -0.03, "Bader_charge_e": [-2.5, -2.09], "change_of_Löwdin_charge_e": 0.09, "back_bonds_an_atom": {"before": 4.0, "kept": 3.0, "broken": 1.0}, "kept_back_bonds": {"to": "Al", "length_Å": [1.881, 1.885], "ICOHP_eV": [-5.67, -5.6], "ICOBI": [0.608, 0.583]}}, {"atoms": "2 lifted N, bonded to 2 H of the added atoms", "rise_Å": 3.2, "Bader_charge_e": [-2.09, -1.27], "change_of_Löwdin_charge_e": 0.26, "back_bonds_an_atom": {"before": 3.0, "kept": 1.0, "broken": 2.0}, "kept_back_bonds": {"to": "Al", "length_Å": [1.893, 1.997], "ICOHP_eV": [-5.48, -4.23], "ICOBI": [0.567, 0.433]}}], "broken_back_bonds_in_the_cell": 8}, "levels_eV": {"about": "The edges are the highest filled and lowest empty levels on the mesh, from the vacuum over the top face. The whole slab's are often states of its untreated back, so the upper half's take only levels with a third or more of their weight above about the starting slab's middle, and can jump by 1 eV or more as a level crosses that share. They are a thin slab's, which may be surface states, and aren't the bulk's ionisation energy or electron affinity.", "edges": {"r²SCAN+rVV10": {"before": {"whole_slab": [-8.54, -3.28], "upper_half": [-8.54, -3.28]}, "after": {"whole_slab": [-6.38, -1.97], "upper_half": [-6.38, -1.97]}}, "HSE06": {"before": {"whole_slab": [-9.17, -3.14], "upper_half": [-9.17, -3.14]}, "after": {"whole_slab": [-6.99, -1.79], "upper_half": [-6.99, -1.79]}}}, "rise_of_the_vacuum_level_over_the_held_atoms'_potential": {"r²SCAN+rVV10": -1.51, "RPBE": -1.47, "rev-vdW-DF2": -1.46, "HSE06": -1.54}}, "other_structures": {"others_that_r²SCAN+rVV10_relaxed_to_within_0.01_to_0.2_eV_a_cell": 6, "some_with_other_sites_or_bonds (which needn't be the next lowest)": [{"r²SCAN+rVV10_energy_above_this_one_eV_a_cell": 0.1, "added_atoms": "6 H bonded to 1 N; 3 F bonded to 1 Al; 3 F bonded to 2 Al. Broken bonds of the surface's own: 8. New ones: 1."}, {"r²SCAN+rVV10_energy_above_this_one_eV_a_cell": 0.14, "added_atoms": "6 H bonded to 1 N; 3 F bonded to 2 Al; 2 F bonded to 1 Al; 1 F bonded to 2 Al, with at least one of those over 0.6 Å above it. Broken bonds of the surface's own: 8. New ones: 1."}, {"r²SCAN+rVV10_energy_above_this_one_eV_a_cell": 4.5, "added_atoms": "6 F bonded to 1 H; 6 H bonded to 1 F. Broken bonds of the surface's own: 0."}]}, "structure": {"about": "Relaxed in r²SCAN+rVV10, in Cartesian Å, and without its 72 deepest atoms.", "cell": [[10.556, 0.0, 0.0], [-4.685, 8.773, 0.0], [0.0, 0.0, 32.0]], "added": ["H 5.51 4.50 16.67", "H 9.23 0.83 16.67", "F -2.55 5.72 16.52", "F 2.14 8.20 16.51", "H 6.13 3.46 15.56", "H 5.07 8.52 15.55", "F 6.85 1.74 14.73", "F 7.61 4.61 13.86", "F 7.03 3.08 12.14", "F 4.88 7.57 12.13", "H 6.46 5.93 12.02", "H 7.51 0.85 12.02"], "others": ["N 5.76 4.40 15.69", "N 9.18 0.58 15.68", "H 9.64 1.33 15.16", "H 4.88 4.43 15.16", "Al 7.15 5.71 15.10", "Al 7.31 0.15 15.10", "F 6.08 6.97 14.72", "F -1.99 6.85 14.18", "F 0.89 8.39 14.18", "F 3.28 3.93 14.13", "F 0.38 2.38 14.13", "F 3.28 7.94 13.85", "H 1.91 6.27 13.47", "H -0.81 4.82 13.47", "H 4.27 2.00 13.44", "H 1.44 0.48 13.44", "Al -2.15 7.31 12.52", "Al 5.28 0.00 12.52", "Al 0.18 2.86 12.51", "Al 3.00 4.37 12.51", "N 2.05 6.01 12.49", "N -0.66 4.56 12.49", "N 4.41 1.65 12.48", "N 1.65 0.18 12.48", "Al 3.16 7.30 11.72", "Al 8.20 4.36 11.72", "N -0.49 7.51 11.67", "N 1.84 3.13 11.66", "Al 2.72 1.50 11.63", "Al 0.40 5.84 11.63", "N -3.17 6.06 11.58", "N 6.89 0.16 11.58", "N 4.54 4.56 11.58", "N -0.84 1.68 11.58", "Al 5.37 2.98 11.53", "Al 0.02 0.12 11.53", "N 3.40 6.81 9.88", "N 8.48 3.88 9.88", "Al 4.30 5.13 9.87", "Al 9.38 2.20 9.86", "N 3.02 0.94 9.86", "N 0.67 5.33 9.85", "Al 1.57 3.65 9.85", "Al -0.77 8.04 9.84", "N 5.75 2.38 9.81", "N -4.38 8.25 9.80", "Al 7.04 6.57 9.79", "Al 6.66 0.73 9.79"]}, "run_times": ["r²SCAN+rVV10 relaxation of the starting surface in our DFT code, with other functionals' single points (120 atoms): 340 s on 16 vCPUs (AMD EPYC).", "r²SCAN+rVV10 relaxations of a gas in our DFT code, with other functionals' single points, 3 runs (2 to 4 atoms): 56 to 1,851 s each on 8 vCPUs (AMD EPYC).", "relaxations with the treatment undone, on the learned potential PET-MAD-S (1.6): 40 s on 16 vCPUs (AMD EPYC 9755).", "HSE06 single points in our DFT code, from r²SCAN+rVV10's states (120 atoms): 634 s on 32 vCPUs (AMD EPYC 9755).", "basin hopping on the learned potentials PET-MAD-XS and PET-MAD-S (1.6), 5 runs (132 atoms): 3,861 to 5,862 s each on 16 vCPUs (AMD EPYC, Intel Xeon).", "random changes to structures, with no calculation: 10 s on 4 vCPUs (AMD EPYC).", "relaxations with a learned potential, and not DFT, 5 runs (132 atoms): 2 to 28 s each on one shared H100.", "r²SCAN+rVV10 relaxations of a coverage's candidates in our DFT code, with other functionals' single points, 2 runs (132 atoms): 764 to 2,398 s each on 16 vCPUs (AMD EPYC, AMD EPYC 9755).", "r²SCAN+rVV10 relaxations of the surfaces that products leave behind, in our DFT code, with other functionals' single points (128 atoms): 1,224 s on 16 vCPUs (AMD EPYC 9755).", "HSE06 single points in our DFT code, from r²SCAN+rVV10's states (132 atoms): 58 s on one H100."]}